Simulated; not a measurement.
{"formula": "Ra2SrSe3", "space_group": "P-3m1", "property": "point defect", "of": {"defect": "La on Sr's site"}, "method": {"name": "HSE06 supercell at one k-point, with the atoms held where r²SCAN+rVV10 left them after a search in PBEsol, and corrected for its size", "program": "VASP 6.6.1, with our DFT code for the band gap and the permittivities, and pydefect 0.10.1 for the correction", "known_error": "Twenty donors' levels were 0.13 eV from measured ones on average, but the eight deeper than 0.1 eV were 0.3 off and the worst 1.2."}, "notes": ["Charges from +1 to −1 were calculated, in a supercell of 54 atoms whose images lie 14.0 Å apart. There, at one mean-value k-point, away from Γ, VASP relaxed nine defect structures with PBEsol, and then, with r²SCAN+rVV10, the best at each charge that the defect held. A relaxation stops, often at its first step in the second functional, once it is predicted to gain under 4 meV more in the first or 8 meV in the second, and that gain is counted. One that runs out of steps may have up to 50 meV left. The size correction (after Kumagai and Oba) uses a static permittivity of 11.4 to 11.6 by axis.", "Only the nearest neighbours are listed, so longer bonds may be left out.", "The remaining notes are on the crystal's structure and ground state.", "Nearly all the compounds of Ra from which the hull is built are copies of like elements' compounds, so a missing competing phase is likelier than usual.", "The gap in r²SCAN+rVV10 is typically 20 to 30% too narrow, by our tests.", "With spin–orbit coupling a gap in r²SCAN+rVV10 is usually too narrow, so it needn't be nearer the real one than the gap without."], "caution": "Some of these results are doubtful; see the notes after them.", "structure": {"cell": {"a": 4.67, "c": 11.512}, "sites": [["Ra", "2d", "1/3", "2/3", 0.3243], ["Sr", "1a", 0, 0, 0], ["Se", "1b", 0, 0, 0.5], ["Se", "2d", "1/3", "2/3", 0.8514]], "relaxed_in": "r²SCAN+rVV10", "starting_structure": "a guess, made by putting other elements into another crystal's structure, with its cell estimated from like compounds, by learned potentials and a fit to DFT's volumes"}, "values": {"host_band_gap_eV": 2.96, "stable_charges": [1, 0], "transition_levels": [{"charges": "+1/0", "above_valence_band_eV": null, "below_conduction_band_eV": null}]}, "ground_state": {"method": "r²SCAN+rVV10", "program": "our DFT code", "energy_above_hull_meV_per_atom": 22, "magnetic_order": "none"}, "notes_on_the_results": {"notes": ["VASP then ran HSE06 on two of the defect's structures and on the perfect cell, with the atoms held. Those are the states that were stable in r²SCAN or might become so, with any other spin that lay lowest in PBEsol but that neither of the two could hold, and the hybrid hasn't tested any other charge. The valence-band top is the perfect cell's highest level, moved by r²SCAN's step from its k-point to the true top, and the gap of 3.0 eV is HSE06's by our DFT code. These values leave out spin–orbit coupling, which narrows the ground state's gap by 0.14 eV.", "A carrier is widely spread in the hybrid. In so small a cell its exchange with itself and the size correction then make its level too deep, so that isn't settled.", "As the Fermi level rises through the gap, the defect's charge goes from +1 to 0. (+1/0) isn't settled, and came out 2.91 eV above the valence-band top and 0.05 eV below the conduction-band bottom. No negative state was found to be stable in the gap.", "Counting from the valence-band top, the study from r²SCAN+rVV10's energies, in the same gap, has (+1/0) shallow, about 0.043 eV from the conduction-band bottom by a hydrogen-like model.", "At a charge of +1, it has 6 Se at 3.07 Å, where Sr had 6 Se at 3.19 Å. At a charge of 0, with one unpaired electron, it has 6 Se at 3.07 Å, where Sr had 6 Se at 3.19 Å.", "At a charge of 0 a carrier has a wide orbital, which in so small a cell gains up to 0.07 eV too much by exchange with itself, so it may be bound that much less.", "Where La has a partly filled d or f shell, its levels are less sure, since its structures and spins come from semilocal functionals, and a hybrid too can misplace such a shell. At a charge of −1 the extra electrons spread widely from each of the search's usual starting structures that settled in PBEsol, whose conduction band lies too low. So three distorted starting structures were relaxed again at a k-point where that band lies 0.29 eV higher. None gave a settled structure with those electrons localised in the gap. A DX centre isn't ruled out.", "HSE06 often makes so wide a gap too narrow, by a few tenths of an eV or, in the widest, by over 2 eV, so levels may lie further from one edge or both than is given, and one just inside the true gap may be missed."]}, "run_times": {"this_property": ["Our DFT code, r²SCAN single point, 2 runs (6 atoms): 9 s (50 k-points) and 15 s (243 k-points) on 4 vCPUs (Intel Xeon).", "Our DFT code, r²SCAN single point with band energies, 3 runs (6 atoms): from 8 s (72 k-points, bands at 4 k-points) to 17 s (50 k-points, bands at 52 k-points) on 4 vCPUs (Intel Xeon), summing to 38 s.", "Our DFT code, HSE06 single point with band energies (6 atoms, 50 k-points, bands at 1 k-point): 1.7 min on 16 vCPUs (Intel Xeon).", "Our DFT code, r²SCAN DFPT Γ-point phonons, permittivity and Born charges with their ground state (6 atoms, 72 k-points, 72-point k-mesh for the field's response in a reduced basis, 400-point k-mesh for the sum of the electric susceptibility): 3.1 min on 16 vCPUs (Intel Xeon).", "pydefect, finite-size charge corrections, 10 runs: 2 to 3 s each on 4 vCPUs (AMD EPYC), summing to 28 s.", "Its runs, timed or not, include those on the perfect crystal, and the semilocal search for the defect's structures."]}}